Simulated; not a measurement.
{"formula": "RbLuZnTe2S", "space_group": "Cmcm", "property": "effective masses", "method": {"name": "r²SCAN+rVV10 without spin–orbit coupling or phonons, as the bare bands' conductivity masses, averaged over each edge's carriers at 300 K", "program": "The DFT code and BoltzTraP2 26.3.1", "known_error": "In our tests against HSE06 with spin–orbit coupling, r²SCAN's mean masses were 8% off for the electrons of 12 semiconductors and 13% off for the holes of nine, which were mostly too light."}, "notes": ["A carrier's mass is the harmonic mean over directions.", "The distance to the next band is the least at one k-point, among the states within 0.1 eV of the edge.", "Spin–orbit coupling on its heavy atoms can change the masses markedly.", "The remaining notes are on the crystal's structure and ground state.", "The gap in r²SCAN+rVV10 is typically 20 to 30% too narrow, by our tests.", "With spin–orbit coupling a gap in r²SCAN+rVV10 is usually too narrow, so it needn't be nearer the real one than the gap without."], "values": {"electron_mass_mₑ": 0.46, "electron_masses_by_direction_mₑ": {"along a": 0.25, "along c": 0.62, "along b": 1.1}, "electron_density_of_states_mass_mₑ": 0.5, "effective_density_of_conduction_states_at_300_K_per_cm3": 8.9e+18, "conduction_bottom_at": "Γ", "distance_to_the_next_conduction_band_eV": 0.51, "hole_mass_mₑ": 0.43, "hole_masses_by_direction_mₑ": {"along a": 0.16, "along b": 1.4, "along c": 19}, "hole_density_of_states_mass_mₑ": 1.3, "effective_density_of_valence_states_at_300_K_per_cm3": 3.8e+19, "valence_top_at": "Γ", "distance_to_the_next_valence_band_eV": 0.0}, "structure": {"cell": {"a": 4.177, "b": 15.633, "c": 10.761}, "sites": [["Rb", "4c", 0, 0.2735, 0.25], ["Lu", "4a", 0, 0, 0], ["Zn", "4c", 0, 0.5388, 0.25], ["Te", "8f", 0, 0.3671, 0.5504], ["S", "4c", 0, 0.9565, 0.25]], "relaxed_in": "r²SCAN+rVV10", "starting_structure": "a calculated one from the Open Quantum Materials Database"}, "ground_state": {"method": "r²SCAN+rVV10", "program": "dft", "energy_above_hull_meV_per_atom": 38, "magnetic_order": "none"}, "run_times": {"this_property": ["r²SCAN+rVV10 single point with band energies, 6 runs (12 atoms, 48 k-points): from 12 s (bands at 78 k-points) to 35 s (bands at 320 k-points) on 16 vCPUs (Intel Xeon), summing to 2.2 min.", "BoltzTraP2, band interpolation and Boltzmann transport (12 atoms, 5 bands, 561 irreducible k-points): 11 s on 4 vCPUs (AMD EPYC).", "Together these used 36 vCPU-minutes."]}}